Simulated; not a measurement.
{"formula": "FeInO2Cl2", "space_group": "Pmm2", "property": "one free layer's structure and bands, and the energy to peel it off the crystal", "method": {"name": "r²SCAN+U+rVV10 (U = 2.5 eV on Fe)", "program": "dft", "known_error": "Layers with moments or a Hubbard U are all but untested against measurement, and in our tests of r²SCAN+rVV10 on others its exfoliation energies lay within the wide scatter of measurements for three crystals and 35% under the one measurement for a fourth, the gaps of 11 monolayers were on average a fifth narrower than tunnelling spectra give on a substrate (which itself narrows them), and the ionisation energies of three dichalcogenides were within 0.15 eV of the usual values on a substrate, so that with the narrow gaps their affinities came out 0.4 to 0.6 eV too large, while wide-gap BN's ionisation energy was 1.5 eV too small."}, "notes": ["A layer's two faces differ, and the crystal's layers all point one way, so the free layer's energy includes that of the field across it, which the crystal lacks.", "The gap is called direct or indirect in the zone of the layer's magnetic cell.", "Here k is in the reciprocal vectors of the layer's cell.", "The layer is polar, so its ionisation energies and affinities are for its lower face and then its upper one, by the heights in its structure.", "The layer's gap and levels depend on the Hubbard U, and on the program: in our tests on three such layers, two programs' gaps differed by 0.03 to 0.5 eV.", "The layer's values leave out spin–orbit coupling.", "The free layer keeps the order of spins that it has within the crystal, and no other was tried.", "The shortest contact between the crystal's layers is Cl–Cl.", "The layer was relaxed with about 14 Å of vacuum between its images, keeping its symmetry, and wasn't tested for distortions or unstable vibrations. Its cell is converged to about 0.3% by its stress, with any steps made between relaxations in fixed cells.", "The space group and the ground state are the bulk crystal's, as are the sizes of the errors in the later notes, though their warnings about the method hold for the layer too.", "The remaining notes are on the crystal's structure and ground state.", "A non-collinear magnetic order, of which none was calculated, may be lower.", "In our tests on oxides, the gap in r²SCAN with a U missed measured ones by 0.5 eV on average, and was about as often too wide as too narrow.", "r²SCAN+U+rVV10 can choose the wrong magnetic order, or give one to a crystal that really has none."], "caution": "Some of these results are doubtful; see the notes after them.", "values": {"exfoliation_energy_meV_per_Å2": 14.5, "exfoliation_energy_meV_per_atom": 32, "layer_band_gap_eV": 2.6, "layer_gap_is_direct": null, "layer_least_direct_gap_eV": 2.6, "layer_least_direct_gap_at": "a point near k = (0.23, −0.23)", "layer_ionisation_energy_eV": [8.2, 7.59], "layer_electron_affinity_eV": [5.6, 5.0], "layer_step_in_vacuum_level_eV": 0.6, "layer_magnetic_order": "antiferromagnetic", "layer_thickness_between_outermost_nuclei_Å": 5.45, "layer_strain_when_freed_percent": {"least": -0.2, "greatest": 0.1}, "layer_spacing_in_the_crystal_Å": 8.0, "shortest_contact_between_layers_Å": 3.65}, "structure": {"free_layer": {"layer_group_in_its_standard_setting": "pmm2", "cell": {"a": 5.199, "b": 5.199, "gamma": 97.79}, "columns": ["element", "x", "y", "height_Å", "moment_within_its_sphere_μB"], "atoms": [["Fe", 0.0, 0.0, -1.046, 3.95], ["Fe", 0.5, 0.5, -1.046, -3.95], ["In", 0.0, 0.5, 0.887, 0.0], ["In", 0.5, 0.0, 0.887, 0.0], ["O", 0.25, 0.75, -0.54, 0.0], ["O", 0.75, 0.25, -0.54, 0.0], ["O", 0.25, 0.25, 0.201, 0.0], ["O", 0.75, 0.75, 0.201, 0.0], ["Cl", 0.25, 0.25, -2.724, 0.0], ["Cl", 0.75, 0.75, -2.724, 0.0], ["Cl", 0.25, 0.75, 2.724, 0.0], ["Cl", 0.75, 0.25, 2.724, 0.0]], "relaxed_in": "r²SCAN+U+rVV10 (U = 2.5 eV on Fe)"}, "bulk_crystal": {"cell": {"a": 3.424, "b": 3.912, "c": 8.004}, "sites": [["Fe", "1a", 0, 0, 0], ["In", "1d", 0.5, 0.5, 0.2415], ["O", "1b", 0, 0.5, 0.0619], ["O", "1c", 0.5, 0, 0.1539], ["Cl", "1b", 0, 0.5, 0.4688], ["Cl", "1c", 0.5, 0, 0.7893]], "relaxed_in": "r²SCAN+U+rVV10 (U = 2.5 eV on Fe)", "starting_structure": "a calculated one from the Open Quantum Materials Database"}}, "ground_state": {"method": "r²SCAN+U+rVV10", "program": "dft", "energy_above_hull_meV_per_atom": 72, "magnetic_order": "antiferromagnetic"}, "notes_on_the_results": {"notes": ["The layer's gap comes out indirect, with its valence top at k = (0.5, −0.5) and its conduction bottom at a point near k = (0.2, −0.2), but by under 0.1 eV, too little for the method to settle.", "The layer's gap in HSE06 isn't given, since that is set up only for a layer with a gap of its own whose two faces' vacuum levels differ by under 0.5 eV.", "The cell given is the layer's magnetic one, with 2 times the area of its chemical cell.", "Another pattern of opposed spins may be lower in the crystal."]}, "run_times": {"this_property": ["r²SCAN+U+rVV10 single point, 3 runs (12 atoms, spin-polarised): from 22 s (100 k-points) to 36 s (25 k-points, cell with vacuum) on 4 vCPUs (Intel Xeon), summing to 81 s.", "r²SCAN+U+rVV10 single point, 2 runs (12 atoms, 100 k-points, spin-polarised): 9 to 10 s each on 16 vCPUs.", "r²SCAN+U+rVV10 relaxation in a fixed cell, 4 runs (12 atoms, 25 k-points, spin-polarised, cell with vacuum): from 12 s (4 steps) to 31 s (5 steps) on 16 vCPUs (Intel Xeon), summing to 76 s.", "r²SCAN+U+rVV10 single point with band energies, 3 runs (12 atoms, 25 k-points, spin-polarised, cell with vacuum): from 23 s (bands at 10 k-points) to 32 s (bands at 42 k-points) on 16 vCPUs (Intel Xeon), summing to 82 s.", "Together these used 53 vCPU-minutes."]}}